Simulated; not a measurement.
{"formula": "Mg2TeO5", "space_group": "C2/c", "property": "Seebeck coefficient against doping and temperature", "of": {"carriers": "holes"}, "method": {"name": "Boltzmann equation at a constant relaxation time, on r²SCAN's bands with spin–orbit coupling", "program": "The DFT code and BoltzTraP2 26.3.1", "known_error": "In our only tests with gaps over 1 eV in r²SCAN, on three oxides and TiCoSb, whose gaps reach 2.2 eV, it fell short of all 14 measured coefficients, typically by a third."}, "notes": ["BoltzTraP2 interpolated the bands from 172 k-points that symmetry leaves distinct, and misses further points near the edges by about 1 meV.", "Each mass is that of one parabolic band with as many holes and the same conductivity or Seebeck coefficient.", "The values without an axis are for grains of all orientations side by side. In so low a symmetry the axes are the conductivity's principal ones, which are found anew at each doping and temperature.", "While one sign of carrier conducts, the coefficient depends on how the relaxation time changes with energy, and not on its length. The second set of values has scattering in proportion to the density of states, which in doped crystals missed measurements by more, nearly always falling short, and sometimes had the wrong sign.", "Doping only moves the Fermi level in the static crystal's bands, which is crude at 10²¹ per cm³. Phonon drag and polarons are left out, and whether the crystal can be so doped or so heated isn't calculated.", "The remaining notes are on the crystal's structure and ground state.", "The gap in r²SCAN is typically 20 to 30% too narrow, by our tests."], "caution": "Some of these results are doubtful; see the notes after them.", "values": {"net_doping_per_cm3": [1e+18, 1e+19, 1e+20, 1e+21], "seebeck_coefficient_microvolt_per_K": {"300 K": [712, 513, 315, 123], "600 K": [784, 586, 388, 195], "900 K": [830, 631, 433, 238]}, "seebeck_coefficient_with_scattering_by_density_of_states_microvolt_per_K": {"300 K": [688, 489, 290, 90], "600 K": [745, 546, 348, 150], "900 K": [788, 590, 392, 196]}, "seebeck_coefficient_by_axis_microvolt_per_K": {"best conducting": {"300 K": [713, 515, 317, 124], "600 K": [775, 576, 378, 181], "900 K": [811, 613, 415, 217]}, "second": {"300 K": [704, 506, 307, 113], "600 K": [785, 586, 389, 199], "900 K": [840, 642, 444, 250]}, "third": {"300 K": [775, 577, 381, 208], "600 K": [861, 663, 464, 264], "900 K": [884, 686, 487, 287]}}, "conductivity_over_relaxation_time_1e18_per_ohm_m_s": {"300 K": [0.0075, 0.075, 0.74, 6.7], "600 K": [0.0055, 0.055, 0.54, 4.9], "900 K": [0.0041, 0.041, 0.41, 3.8]}, "conductivity_over_relaxation_time_by_axis_1e18_per_ohm_m_s": {"best conducting": {"300 K": [0.012, 0.12, 1.2, 11], "600 K": [0.0088, 0.088, 0.87, 7.8], "900 K": [0.0062, 0.062, 0.61, 5.6]}, "second": {"300 K": [0.0095, 0.094, 0.93, 8.1], "600 K": [0.0066, 0.066, 0.65, 5.9], "900 K": [0.0051, 0.051, 0.51, 4.8]}, "third": {"300 K": [0.00077, 0.0077, 0.078, 0.91], "600 K": [0.0011, 0.011, 0.11, 1.1], "900 K": [0.0011, 0.011, 0.11, 1.1]}}, "fermi_level_below_the_valence_band_top_eV": {"300 K": [-0.16, -0.1, -0.04, 0.04], "600 K": [-0.37, -0.26, -0.14, 0.0], "900 K": [-0.61, -0.43, -0.25, -0.06]}, "conductivity_mass_in_electron_masses": {"300 K": [3.8, 3.8, 3.8, 4.2], "600 K": [5.1, 5.1, 5.2, 5.7], "900 K": [6.8, 6.8, 6.8, 7.3]}, "seebeck_mass_in_electron_masses": {"300 K": [5.4, 5.4, 5.3, 4.7], "600 K": [4.8, 4.8, 4.7, 4.6], "900 K": [4.5, 4.5, 4.5, 4.4]}, "highest_power_factor_over_relaxation_time_1e10_W_per_m_K2_s": {"300 K": 11, "600 K": 19, "900 K": 22}, "doping_at_that_power_factor_per_cm3": {"300 K": 5e+20, "600 K": 1e+21, "900 K": 1e+21}, "seebeck_coefficient_at_that_power_factor_microvolt_per_K": {"300 K": 175, "600 K": 195, "900 K": 238}, "gap_of_these_bands_eV": 3.28}, "structure": {"cell": {"a": 10.36, "b": 5.153, "c": 7.182, "beta": 112.34}, "sites": [["Mg", "8f", 0.1356, 0.4837, 0.2354], ["Te", "4a", 0, 0, 0], ["O", "4e", 0, 0.8192, 0.25], ["O", "8f", 0.0775, 0.3189, 0.4562], ["O", "8f", 0.1778, 0.1403, 0.1425]], "relaxed_in": "r²SCAN", "starting_structure": "a calculated one from the Alexandria database"}, "ground_state": {"method": "r²SCAN", "program": "dft", "energy_above_hull_meV_per_atom": 10, "magnetic_order": "none"}, "notes_on_the_results": {"notes": ["The bands have a gap of 3.28 eV, against a gap of 3.27 eV without spin–orbit coupling.", "Within 0.3 eV of their top, the valence bands have maxima at the zone-boundary point k = (0.5, 0.5, 0) (one valley), at a point near k = (0.81, 0, −0.32) (2 valleys, 0.12 eV lower) and at a point near k = (0, 0.43, 0.5) (2 valleys, 0.17 eV lower). Here k is in the reciprocal axes of the conventional cell. Valleys with a barrier of under 15 meV between them count as one.", "The highest power factor is sought among the dopings of 10¹⁷ to 10²¹ per cm³ that give the coefficient the carriers' own sign, and leave the Fermi level within 0.5 eV of the gap. At 600 and 900 K it is still rising at one of those limits."]}, "run_times": {"this_property": ["r²SCAN+SOC single point with band energies, 3 runs (16 atoms, 60 k-points): from 8 s (bands at 14 k-points) to 30 s (bands at 126 k-points) on 16 vCPUs (Intel Xeon), summing to 68 s.", "BoltzTraP2, band interpolation and Boltzmann transport (16 atoms, 10 bands, 172 irreducible k-points): 6 s on 4 vCPUs (AMD EPYC).", "BoltzTraP2, band interpolation and search for valleys (16 atoms, 10 bands, 172 irreducible k-points): 3 s on 4 vCPUs (AMD EPYC).", "Together these used 19 vCPU-minutes."]}}